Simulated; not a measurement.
{"formula": "SrCoIrGe2", "space_group": "I-4m2", "property": "magnetic moments under pressure", "method": {"name": "r²SCAN, from cells of slightly less and more volume with the shape and atoms relaxed, at 0 K", "program": "dft", "known_error": "In our tests of r²SCAN on three strongly magnetic metals, the net moment's fall with pressure was within 12% of the measured one in two of them, but three times too small in YFe₂, and in 29 crystals whose d ln m/d ln V was 1 or more, another meta-GGA found no magnetic order in half, and typically differed by a factor of two in the rest."}, "notes": ["The values leave out spin–orbit coupling.", "The remaining notes are on the crystal's structure and ground state.", "r²SCAN puts the magnetic metals Cr, Fe and Co too low in energy beside many of their compounds, so one that has been made can seem unstable, most of all where that element is among its competing phases."], "caution": "The crystal's structure or ground state is in some doubt; see the notes after the results.", "structure": {"cell": {"a": 4.108, "c": 10.894}, "sites": [["Sr", "2a", 0, 0, 0], ["Co", "2c", 0, 0.5, 0.25], ["Ir", "2d", 0, 0.5, 0.75], ["Ge", "4e", 0, 0, 0.3651]], "relaxed_in": "r²SCAN", "starting_structure": "a calculated one from the Open Quantum Materials Database"}, "values": {"log_moment_slope_with_log_volume": 7.56, "hydrostatic_bulk_modulus_GPa": 80.4}, "ground_state": {"method": "r²SCAN", "program": "dft", "energy_above_hull_meV_per_atom": 12, "magnetic_order": "antiferromagnetic", "kind_of_order_is_decided_in_this_method": false}, "notes_on_the_results": {"notes": ["With 2% less and more volume (steps of 0.02 in ln V), and the shape and atoms relaxed, in the same magnetic order, the pressure changes by +1.72 and −1.50 GPa, which is a bulk modulus of 80.4 GPa. Each 1% of volume changes a by 0.20% and c by 0.60%.", "The integral of the spin density's size, which is 0.17 μB per atom, changes by −16.65% when squeezed and by +13.58% when stretched, so d ln m/d ln V is 7.56.", "The remaining notes are on the crystal's structure and ground state.", "The magnetic order is undecided, since the lowest states are too close to rank with confidence. Only some starts reach its moments, and DFT often gives such a metal moments that the real one lacks, so this one's may not be real."]}, "run_times": {"this_property": ["r²SCAN relaxation in a fixed cell, 9 runs (10 atoms, 525 k-points, spin-polarised): from 54 s (2 steps) to 88 s (3 steps) on 16 vCPUs (AMD EPYC), summing to 11 min."]}}